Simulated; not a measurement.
{"formula": "SnF4", "space_group": "I4/mmm", "property": "the cohesive energy, and the share of it that comes from correlation", "method": {"name": "AFQMC on cohesion, starting from the crystal as relaxed in r²SCAN+rVV10", "program": "Our DFT code; VASP 6.6.1", "as_run": ["Our DFT code calculated the energy by auxiliary-field quantum Monte Carlo (AFQMC) for the structure that r²SCAN+rVV10 relaxed, in a supercell of 5 atoms at one k-point, with a basis made from PBEsol's orbitals. VASP carried it to the infinite crystal by the random-phase approximation (RPA) on Hartree–Fock orbitals."], "by_quantity": ["cohesive energy: AFQMC"], "in_general": "Auxiliary-field quantum Monte Carlo (AFQMC), without a constraint, in a supercell of up to 168 electrons, carried to the infinite crystal by Hartree–Fock and the random-phase approximation (RPA). It leaves out vibrations and spin–orbit coupling. Our DFT code does the random walk, with harder atomic datasets than a ground state's, at their own cutoff. VASP gives Hartree–Fock and the RPA. Our own scripts choose the supercells, extrapolate in the basis and the k-mesh, and add the parts.", "caveats": ["The error is judged from tests against measurements, the walk's noise and the supercell's shape."]}, "notes": ["Our DFT code calculated the energy by auxiliary-field quantum Monte Carlo (AFQMC) for the structure that r²SCAN+rVV10 relaxed, in a supercell of 5 atoms at one k-point, with a basis made from PBEsol's orbitals. VASP carried it to the infinite crystal by the random-phase approximation (RPA) on Hartree–Fock orbitals.", "All of these leave out spin–orbit coupling, which lowers a free atom of Sn. That would make a measured cohesive energy lower by up to 0.06 eV per atom, which the error doesn't include.", "The error is judged from tests against measurements, the walk's noise and the supercell's shape. Much of it cancels between two forms of one formula, whose corrections have differed by about 0.02 eV per atom in our runs. The walk had 137 orbitals, and was carried to a complete basis by walking with more for each electron in the same cell. The last part of that way is by a rule that we fitted on smaller crystals and free atoms. It adds 0.55 eV per atom to the crystal's energy, which the free atoms' calculated part largely cancels."], "caution": "Some of these results are doubtful; see the notes after them.", "values": {"cohesive_energy_by_AFQMC_in_eV_per_atom": 3.93, "correction_by_AFQMC_to_the_cohesive_energy_in_eV_per_atom": -0.15, "share_of_the_cohesive_energy_that_comes_from_correlation_in_%": 35}, "structure": {"cell": {"a": 4.062, "c": 7.67}, "sites": [["Sn", "2a", 0, 0, 0], ["F", "4c", 0, 0.5, 0], ["F", "4e", 0, 0, 0.2462]], "relaxed_in": "r²SCAN+rVV10", "starting_structure": "a measured one from the Crystallography Open Database"}, "notes_on_the_results": {"notes": ["Cohesive energy by AFQMC: 3.93 ± 0.11 eV per atom, from free atoms that are calculated in the same way, without zero-point motion.", "r²SCAN+rVV10 itself gives 4.08 eV per atom, so the correction by AFQMC is −0.15 ± 0.11.", "That correction is under twice its error, so it doesn't quite settle whether the two methods disagree.", "On the same structure, Hartree–Fock gives 2.54 eV per atom, and with the RPA's correlation on its orbitals it gives 3.62. The walk adds 0.31 to that, since the RPA overstates the free atoms' correlation more than the crystal's. So correlation gives 35 ± 2% of the cohesive energy.", "The d shell of Sn lies among the outer bands or close under them, so it was walked too, in the crystal and in the free atom."], "on_the_method": {"uncertainty_of_the_calculation": {"cohesive energy": "0.11 eV per atom"}}}, "run_times": {"this_calculation": ["Our DFT code, PBEsol ground state (5 atoms, 4×4×4 k-mesh): 2 s on 4 vCPUs (AMD EPYC).", "Our DFT code, free-projection AFQMC energy with its PBEsol orbitals (5 atoms, 1 k-point, 42 correlated electrons, 137 orbitals, statistical error of 1.1 meV per atom): 2.4 min on 16 vCPUs (AMD EPYC).", "Our DFT code, free-projection AFQMC energy with its PBEsol orbitals (5 atoms, 1 k-point, 42 correlated electrons, 252 orbitals, statistical error of 1.2 meV per atom): 10 min on 32 vCPUs (Intel Xeon)."]}}